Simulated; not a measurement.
{"formula": "Hg2P2Se6", "space_group": "C2/c", "property": "point defect", "of": {"defect": "P vacancy"}, "method": {"name": "r²SCAN+rVV10 supercell at one k-point, searched from several starting structures in PBEsol, corrected for its size, and set against HSE06's band edges", "program": "VASP 6.6.1, with our DFT code for the band edges and the permittivity, and pydefect 0.10.1 for the correction"}, "notes": ["Charges from +3 to −1 were calculated, in a supercell of 60 atoms whose images lie 11.4 Å apart. There, at one mean-value k-point, away from Γ, VASP relaxed 15 defect structures with PBEsol, and then, with r²SCAN+rVV10, the best at each charge that the defect held. A relaxation stops, often at its first step in the second functional, once it is predicted to gain under 4 meV more in the first or 8 meV in the second, and that gain is counted. One that runs out of steps may have up to 50 meV left. The size correction (after Kumagai and Oba) uses a static permittivity taken as 7.7 to 17.9 by axis. In our DFT code's perturbation theory with r²SCAN a polar vibration is too near zero in frequency to fix the permittivity, and that vibration is taken as real and very soft.", "The remaining notes are on the crystal's structure and ground state.", "The gap in r²SCAN+rVV10 is typically 20 to 30% too narrow, by our tests."], "caution": "Some of these results are doubtful; see the notes after them.", "values": {"stable_charges": null, "transition_levels": null, "formation_energy_with_fermi_level_at_valence_band_top_eV": null, "formation_energy_with_fermi_level_in_mid_gap_eV": null}, "structure": {"cell": {"a": 6.572, "b": 11.445, "c": 13.691, "beta": 98.28}, "sites": [["Hg", "8f", 0.1765, 0.0918, 0.4393], ["P", "8f", 0.206, 0.2339, 0.9168], ["Se", "8f", 0.1188, 0.4186, 0.1227], ["Se", "8f", 0.1279, 0.1996, 0.6124], ["Se", "8f", 0.2142, 0.1096, 0.1583]], "relaxed_in": "r²SCAN+rVV10", "starting_structure": "a measured one from the Crystallography Open Database"}, "ground_state": {"method": "r²SCAN+rVV10", "program": "our DFT code", "energy_above_hull_meV_per_atom": 0, "magnetic_order": "none"}, "notes_on_the_results": {"notes": ["The band edges are HSE06's, by our DFT code, 1.9 eV apart. Aligned by the mean electrostatic potential, HSE06's valence-band top lies 0.25 eV below r²SCAN+rVV10's, and its conduction-band bottom 0.24 eV above r²SCAN+rVV10's, whose gap is 1.40 eV with the supercell's settings. These values leave out spin–orbit coupling, which narrows the ground state's gap by 0.04 eV. Unless it is said below, a deep level stays put while those edges move, so its depth changes by that edge's shift.", "The defect's levels aren't settled, since at a charge of +3 the whole cell rearranged. Started from the same rearrangement, the perfect supercell gains nothing that matters in PBEsol, so the rearrangement is the defect's own, and reaches too far for this cell.", "The study goes on without counting those runs of the defect, so none of the numbers below is settled. As the Fermi level rises through the gap, the defect's charge goes from +1 to −1. (+1/−1) lies 1.06 eV above the valence-band top and 0.84 eV below the conduction-band bottom. It takes more than one electron at once (negative U), and there the charge 0 lies 0.12 eV higher with its electron self-trapped (and its self-interaction taken out).", "At a charge of +1, one Se atom nearby moves 2.0 Å, into the empty site, and then has 2 Se at 2.33 to 2.38 Å and 1 P at 2.46 Å. At a charge of −1, one Se atom nearby moves 2.3 Å, into the empty site, and then has 1 P at 2.35 Å and 1 Se at 2.37 Å, while one other Se atom moves 1.4 Å away from the site, and 5 atoms have between them formed 1 P–Se bond of 2.35 Å and 2 Se–Se bonds of 2.37 to 2.52 Å.", "Formation energy, not settled: 1.09 eV with the Fermi level in mid-gap (0.14 eV at the valence-band top and 0.36 eV at the conduction-band bottom), under the conditions of growth that favour the defect most, with a chemical potential, counted from the element at 0 K, of −0.43 eV for P, in equilibrium with elemental Se and solid HgSe from the Materials Project. Under the conditions that favour it least, it costs 0.43 eV more.", "At a charge of 0 the defect can capture a hole from the valence-band top, which frees 1.18 eV. Its luminescence isn't settled, since its levels aren't, so these numbers are only for information. The atoms then move, by 9.1 amu^½ Å in mass-weighted distance, and give 0.60 eV to phonons, so the emission peaks at 0.57 eV. Of that relaxation, 0.06 eV is the correction for the cell's size, mostly for the ions' polarisation beyond it. The motion and its forces are only those within the cell. By the forces that set off that motion, the phonons' mean energy is 14 meV, and so the Huang–Rhys factor is 42. That makes the band 0.22 eV wide at half its height in the cold, and 0.42 eV at 300 K. The two states' parabolas cross 0.14 eV up, which is the classical barrier to capture without light. Any error in HSE06's gap passes into these energies. This capture is at the level (+1/0), 1.18 eV above the valence-band top and 0.72 eV below the conduction-band bottom. That isn't among the levels above, since the state at a charge of 0 misses being stable by 0.12 eV where it comes nearest. In that state the electron traps itself. It is shared by two Se that were already bonded, and hold 39% and 23% of its orbital. Their bond lengthens from 2.38 to 2.85 Å. The first Se's 2 bonds to Hg, of 2.71 to 2.82 Å, shorten by between 0.12 and 0.18 Å.", "At a charge of +3 and +1 at least one starting structure didn't settle, or rearranged the whole cell, and is left out.", "These further numbers aren't settled. Another state at a charge of +3 isn't counted, since the whole cell rearranged. If it is counted, then by r²SCAN+rVV10's own states, at +3, +2, +1, 0 and −1, without the trapped one, (+3/+1) lies 0.09 eV above the valence-band top.", "At a charge of +1 it has in effect become Se on P's site beside a vacancy of Se. No barrier to that change was calculated, so a plain vacancy may persist, with other levels. Only the nearest neighbours are listed, so longer bonds may be left out."], "on_the_method": {"known_error": "This sort of defect wasn't checked systematically, but donors' levels deeper than 0.1 eV were 0.4 eV from measured ones on average, and anion vacancies' 0.6 eV; formation energies were 0.5 eV off for Schottky and Frenkel pairs, nearly all in halides, and a like calculation of neutral oxygen vacancies was 0.8 eV off."}}, "run_times": {"this_property": ["Our DFT code, r²SCAN single point (20 atoms, 24 k-points): 17 s on 4 vCPUs (AMD EPYC).", "Our DFT code, r²SCAN single point (20 atoms, 105 k-points): 13 s on 16 vCPUs (AMD EPYC).", "Our DFT code, r²SCAN single point with band energies, 3 runs (20 atoms): from 7 s (45 k-points, bands at 4 k-points) to 27 s (24 k-points, bands at 67 k-points) on 16 vCPUs, summing to 53 s.", "Our DFT code, r²SCAN single point with band energies, 2 runs (20 atoms, 24 k-points): 19 s (bands at 5 k-points) and 24 s (bands at 8 k-points) on 4 vCPUs (AMD EPYC).", "Our DFT code, HSE06 single point with band energies (20 atoms, 30 k-points, bands at 4 k-points): 3.0 min on 32 vCPUs (Intel Xeon).", "Our DFT code, r²SCAN DFPT Γ-point phonons, permittivity and Born charges with their ground state (20 atoms, 50 k-points, further k-points of its own for the field's response): 1.8 min on 16 vCPUs (AMD EPYC).", "pydefect, finite-size charge corrections, 37 runs: 2 to 6 s each on 4 vCPUs, summing to 99 s.", "Its runs, timed or not, include those on the perfect crystal, and any on an element, but not those behind its hull of competing phases."]}}